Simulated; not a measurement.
{"formula": "Cs2K3TlCl6", "space_group": "C2/m", "property": "Bader charges", "method": {"name": "r²SCAN+rVV10, with Bader's analysis of the density", "program": "our DFT code", "known_error": "In our tests on over 100 crystals, our DFT code's and VASP's mean charges of an element differed by 0.01 e in the median, and by about 0.3 e at most, in perchlorates, where our DFT code's match a calculation with all the electrons."}, "notes": ["A Bader charge is not an oxidation state: in a salt it's usually smaller, and in an alloy it also counts how the atoms share the space.", "Our own script averages the atoms' charges, and gives any maximum of the density on a bond between two like atoms of a non-metal or metalloid to those atoms.", "The values leave out spin–orbit coupling.", "The remaining notes are on the crystal's structure and ground state.", "Without spin–orbit coupling, the gap in r²SCAN+rVV10 of a halide of Tl or Pb is typically about 10% too narrow.", "With spin–orbit coupling a gap in r²SCAN+rVV10 is usually too narrow, so it needn't be nearer the real one than the gap without."], "values": {"mean_charges_e": {"Cs": 0.84, "K": 0.85, "Tl": 0.73, "Cl": -0.83}, "mean_basin_volumes_Å3": {"Cs": 38.2, "K": 21.8, "Tl": 34.4, "Cl": 38.2}}, "structure": {"cell": {"a": 20.099, "b": 4.54, "c": 9.263, "beta": 104.74}, "sites": [["Cs", "4i", 0.3343, 0, 0.1686], ["K", "2a", 0, 0, 0], ["K", "4i", 0.3333, 0, 0.6636], ["Tl", "2c", 0, 0, 0.5], ["Cl", "4i", 0.1593, 0, 0.1019], ["Cl", "4i", 0.1676, 0, 0.5635], ["Cl", "4i", 0.4931, 0, 0.7496]], "relaxed_in": "r²SCAN+rVV10", "starting_structure": "a calculated one from the Alexandria database"}, "ground_state": {"method": "r²SCAN+rVV10", "program": "our DFT code", "energy_above_hull_meV_per_atom": 32, "magnetic_order": "none"}, "run_times": {"this_property": ["Our DFT code, r²SCAN+rVV10 single point with Bader charges (12 atoms, 96 k-points): 13 s on 16 vCPUs (Intel Xeon)."]}}